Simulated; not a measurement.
{"formula": "Li4MnI6F", "space_group": "F-43m", "property": "band gap", "method": {"name": "HSE06, without phonons or spin–orbit coupling", "program": "dft", "known_error": "In our tests HSE06 and r²SCAN disagreed on which magnets are half-metals, as on Co₂MnSi and Co₂FeSi, and we have no test of one spin's gap against measurement."}, "notes": ["HSE06 exaggerates a metal's splitting of the spins, and can make a half-metal of one that really has no such gap, or no moments.", "The calculation keeps the crystal's symmetry, so it could miss a gap that needs orbitals or charges to order, or atoms to pair.", "The remaining notes are on the crystal's structure and ground state.", "r²SCAN+U+rVV10 can choose the wrong magnetic order, or give one to a crystal that really has none."], "caution": "The crystal's structure or ground state is in some doubt; see the notes after the results.", "structure": {"cell": {"a": 11.527}, "sites": [["Li", "16e", 0.3454, 0.3454, 0.3454], ["Mn", "4a", 0, 0, 0], ["I", "24f", 0.2443, 0, 0], ["F", "4c", 0.25, 0.25, 0.25]], "relaxed_in": "r²SCAN+U+rVV10 (U = 1.7 eV on Mn)", "starting_structure": "a calculated one, made by putting other elements into a structure from the Materials Project or the Crystallography Open Database and relaxing it with the learned potential PET-OMat"}, "values": {"band_gap_eV": 0.0, "gap_of_one_spin_eV": 3.82, "sizes_of_the_largest_moments_within_atomic_spheres_μB": {"Mn": 4.37}}, "ground_state": {"method": "r²SCAN+U+rVV10", "program": "dft", "energy_above_hull_meV_per_atom": 132, "band_gap_eV": 0.0, "band_gap_with_spin_orbit_eV": 0.0, "magnetic_order": "ferromagnetic"}, "notes_on_the_results": {"notes": ["It is a half-metal in HSE06: the minority spin has a gap of 3.82 eV, with the Fermi level about 0.4 eV above the gap's lower edge.", "In r²SCAN+U+rVV10 it is a half-metal too.", "The remaining notes are on the crystal's structure and ground state.", "The Mn ions lie on a symmetry axis and, by a rough count from the net moment, may have their d level partly filled. Uniform strains that split it led to no clearly lower state, but no run started from a Jahn–Teller distortion that alternates from ion to ion. So r²SCAN+U+rVV10 could have missed a gap that needs such a distortion, or an order of the orbitals or charges.", "The ground state's Fermi level lies about 0.2 eV below a gap of about 2.8 eV, with 1 hole between them for every 12 atoms.", "The crystal comes out as a metal with its U, which suits insulators: a U favours moments, and an order of charges or orbitals that would open a gap can be missed."]}, "run_times": {"this_property": ["HSE06 single point with band energies (12 atoms, 4×4×4 k-mesh, bands at 2 k-points, spin-polarised): 4.4 min on 16 vCPUs (Intel Xeon).", "HSE06 single point with band energies (12 atoms, 4×4×4 k-mesh, bands at 2 k-points, spin-polarised): 1.8 min on 32 vCPUs (Intel Xeon).", "PBEsol+U single point, 2 runs (12 atoms, 2×2×2 k-mesh, spin-polarised): 8 to 15 s each on 4 vCPUs (Intel Xeon).", "PBEsol+U search for the lowest filling of the orbitals (12 atoms, 2×2×2 k-mesh, spin-polarised, light settings): 15 s on 4 vCPUs (Intel Xeon).", "Together these used 2.2 vCPU-hours."]}}